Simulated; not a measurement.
{"formula": "Ca2GaTaO6", "space_group": "P2_1/c", "property": "large polarons", "method": {"name": "r²SCAN, by Fröhlich's model and Feynman's solution of it, from the band masses, the Born charges and the vibrations at Γ", "program": "dft", "known_error": "In our tests on six simple semiconductors and halides, the electrons' coupling lay within 20% of the value that follows from measurements in five (listed by Devreese, arXiv:cond-mat/0004497) and was half of it in CuCl (whose measured phonon we took from memory), and holes, edges of d or f bands and compounds of Pb, Bi or Po weren't tested."}, "notes": ["Spin–orbit coupling is left out. Where an edge is made of the levels of Ta, other than s levels, it can change that carrier's mass severalfold, and the other values change with the mass.", "Masses are in electron masses, at the polar phonons' energy from each band edge, and α is the Fröhlich coupling. The model leaves out short-range forces, which can trap a carrier whatever its α.", "Here k is in the reciprocal vectors of the cell that is given.", "The remaining notes are on the crystal's structure and ground state.", "In a wide-gap oxide of Ti, V, Nb, Ta, Mo or W, the gap in r²SCAN is typically 0 to 15% below the measured edge of absorption, by our tests."], "caution": "Some of these results are doubtful; see the notes after them.", "values": {"electron_frohlich_coupling": null, "electron_polaron_binding_meV": null, "electron_polaron_mass_m_e": null, "hole_frohlich_coupling": null, "hole_polaron_binding_meV": null, "hole_polaron_mass_m_e": null, "mean_longitudinal_polar_phonon_meV": 77}, "structure": {"cell": {"a": 5.404, "b": 5.514, "c": 9.388, "beta": 124.96}, "sites": [["Ca", "4e", 0.2383, 0.045, 0.7486], ["Ga", "2a", 0, 0, 0], ["Ta", "2d", 0.5, 0, 0.5], ["O", "4e", 0.1639, 0.2073, 0.4573], ["O", "4e", 0.2494, 0.7086, 0.4555], ["O", "4e", 0.3332, 0.023, 0.2498]], "relaxed_in": "r²SCAN", "starting_structure": "a guess, made by putting other elements into a known structure and scaling its cell"}, "ground_state": {"method": "r²SCAN", "program": "dft", "energy_above_hull_meV_per_atom": 0, "magnetic_order": "none"}, "notes_on_the_results": {"notes": ["ε∞ is 4.19 and ε₀ is 24.2, and 1/ε∞ − 1/ε₀, as a mean over directions, is 0.197. The longitudinal polar modes that screen most lie between 58 and 93 meV.", "Electrons, at Γ: the conductivity mass is 1.2, and α uses ⟨√m⟩² = 1.2. Summed over the polar modes, α is 2.91, and with a mean phonon of 77 meV the length √(ħ/2mω) is 6.4 Å. The polaron is bound by 234 meV, and its mass is 2.2. None of these numbers for the electrons counts as a value, since in r²SCAN another valley at the zone-boundary point k = (0.5, 0.5, −0.5), or a flat stretch of the band, lies within 0.05 eV of their edge, and the model leaves that out.", "Holes, at a point near k = (0.3, 0.26, −0.37): the conductivity mass is 3.4, and α uses ⟨√m⟩² = 3.6. Summed over the polar modes, α is 5.05, and with a mean phonon of 77 meV the length √(ħ/2mω) is 3.7 Å. The polaron is bound by 420 meV, and its mass is 14. So heavy a carrier, with so short a length, may really be a small polaron, which this model doesn't describe. None of these numbers for the holes counts as a value, since in r²SCAN another valley at a point near k = (0.06, 0, −0.55), or a flat stretch of the band, lies within 0.05 eV of their edge, and the model leaves that out."]}, "run_times": {"this_property": ["r²SCAN DFPT Γ-point phonons, permittivity and Born charges with their ground state (20 atoms, 36 k-points, further k-points of its own for the field's response): 34 s on 16 vCPUs (AMD EPYC).", "r²SCAN single point with band energies, 2 runs (20 atoms, 36 k-points): 17 s (bands at 105 k-points) and 24 s (bands at 392 k-points) on 16 vCPUs (AMD EPYC).", "r²SCAN single point with band energies, 6 runs (20 atoms, 36 k-points): from 8 s (bands at 6 k-points) to 15 s (bands at 30 k-points) on 4 vCPUs (AMD EPYC), summing to 72 s.", "Together these used 25 vCPU-minutes."]}}